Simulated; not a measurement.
{"formula": "Sm3Sb5O12", "space_group": "I-43m", "property": "relaxed structure and formation energy", "method": {"name": "r²SCAN", "program": "our DFT code", "known_error": "On compounds of trivalent lanthanides with 4f in the core in our tests, it missed measured volumes by 1.5% and five formation enthalpies by 0.1 eV per atom on average. Its competing phases and elements may have used any of our builds. Put on one zero, their energies agreed within 0.13 meV per atom in nine of ten, but about one magnetic run in fifty ended in another state."}, "notes": ["A learned potential took the relaxation's first steps, and DFT finished it. No distortion of lower symmetry was looked for, except any that an order of spins or orbitals brings, so the crystal may be unstable against one.", "The values with spin–orbit coupling rest on a further run, with no atom moved. All the others leave it out. In our tests on six compounds, our DFT code and VASP differed by 0.01 eV per atom on average in the coupling's effect on the formation energy.", "The hull is built from a list of measured and predicted phases of these elements, in the same method. Most of those were relaxed by a learned potential and then loosely by DFT, which in a few left the potential's cell as it was.", "A label such as Sb1 counts that element's sites, in the structure's order.", "The formation energy is relative to rhombohedral Sm, rhombohedral Sb and O₂ molecules.", "Our list of phases has no other structure of this formula, so none was compared.", "Sm is calculated as trivalent, with its 4f electrons held in the core, so their moment and levels are left out. Its PAW file is pslibrary's, regenerated with an added f projector that was set by agreement with VASP.", "Holding 4f in the core leaves false steps in formation energy from one lanthanide to the next. In our tests against measurement, and relative to La₂O₃, the sesquioxides in plain r²SCAN are bound too weakly by 0.4 eV for each Pr, 0.25 for Nd and 0.1 for Sm, and too strongly by up to 0.1 for Tb to Er and 0.2 for Tm. Gd's and Lu's, with 4f in the valence, are 0.15 and 0.2 too weak on that scale. The steps are smaller in alloys. The energy above the hull mostly cancels these steps. A frozen 4f shell overstates the lanthanides' contraction. In our r²SCAN tests against measured cells, insulators' volumes were typically 2% too large with Pr or Nd and 1 to 2% too small with Dy to Tm, against 0.5% too large with Y, La or Lu. Sm's empty 4f level may really lie below the conduction band, and narrow the gap.", "The gap in r²SCAN is usually too narrow, unless a real 4f level lies inside it.", "Its values with spin–orbit coupling are our DFT code's without it, plus the changes that VASP finds in r²SCAN, since our DFT code can't add it with our PAW files that hold 4f electrons in the core."], "values": {"formation_energy_eV_per_atom": -2.382, "energy_above_hull_meV_per_atom": 0, "band_gap_eV": 3.62, "gap_is_direct": true, "least_direct_gap_eV": 3.62, "density_g_per_cm3": 6.35, "volume_Å3_per_atom": 16.37, "magnetic_order_without_4f_moments": "none", "formation_energy_with_spin_orbit_eV_per_atom": -2.37, "band_gap_with_spin_orbit_eV": 3.61, "least_direct_gap_with_spin_orbit_eV": 3.61, "dimensions_of_bonding": 3, "is_polar": false, "nearest_neighbours_Å": {"Sb–O": 1.96, "Sm–O": 2.3}, "neighbours": {"Sm": "8 O (4 at 2.30 and 4 at 2.64 Å)", "Sb1": "6 O (3 at 2.01 and 3 at 2.78 Å) [SbO₃ trigonal pyramid]", "Sb2": "4 O (2 at 1.96 and 2 at 2.23 Å, the nearest two 102° apart) [SbO₄, all to one side, with angles of 80, 102 and 149°]", "O1": "2 Sb at 1.96 and 2.78 Å and 2 Sm at 2.30 Å", "O2": "2 Sb at 2.01 and 2.23 Å (138° apart) and 2 Sm at 2.64 Å"}, "shortest_distances_of_other_pairs_Å": {"Sm–Sb": 3.64, "Sb–Sb": 3.81, "Sm–Sm": 3.87}, "lowest_mixture_of_other_formulas": [{"formula": "SmSbO4", "space_group": "P2_1/c", "share_of_atoms": 0.9, "formation_energy_eV_per_atom": -2.592, "structure_is_from": "the Materials Project"}, {"formula": "Sb", "share_of_atoms": 0.1}], "energy_above_that_mixture_meV_per_atom": -49}, "measured": ["Measured: volume 16.80 Å³/atom (diffraction)."], "structure": {"cell": {"a": 10.941}, "sites": [["Sm", "12d", 0.25, 0.5, 0], ["Sb", "8c", 0.2447, 0.2447, 0.2447], ["Sb", "12e", 0.2811, 0, 0], ["O", "24g", 0.0986, 0.0986, 0.3931], ["O", "24g", 0.1388, 0.1388, 0.6636]], "relaxed_in": "r²SCAN", "before_relaxation": {"source": "a calculated one from the Materials Project", "space_group": "I-43m", "cell": {"a": 10.919}, "sites": [["Sm", "12d", 0.25, 0.5, 0], ["Sb", "8c", 0.2445, 0.2445, 0.2445], ["Sb", "12e", 0.2796, 0, 0], ["O", "24g", 0.0991, 0.0991, 0.3922], ["O", "24g", 0.1382, 0.1382, 0.6644]]}}, "notes_on_the_results": {"notes": ["Through its 8 O, Sm shares edges with 4 Sm and 8 Sb. Through its 6 O, Sb1 shares edges with 6 Sm, and corners with 6 Sb (Sb–O–Sb 106 to 138°). Through its 4 O, Sb2 shares edges with 4 Sm, and corners with 4 Sb (Sb–O–Sb 106 to 138°).", "The relaxed crystal is itself among the listed phases, one from the Materials Project, and the Materials Project or the COD lists a sample in its space group.", "No moments survive from a start with parallel spins.", "The band gap is direct, at a point near k = (0.32, 0.32, 0.32). The conduction bands are as low at N, to within 0.01 eV. Here k is in the reciprocal axes of the conventional cell.", "In VASP's r²SCAN, the gap with spin–orbit coupling is 3.61 eV, against 3.62 eV without it."]}, "run_times": {"relaxation_and_ground_state": ["The learned potential PET-OMat, first guess at the structure, which DFT may not use (40 atoms): 14 s on 4 vCPUs (AMD EPYC).", "Our DFT code, r²SCAN single point, 2 runs (40 atoms): 48 s (3×3×3 k-mesh, spin-polarised) and 48 s (4×4×4 k-mesh) on 4 vCPUs (AMD EPYC).", "Our DFT code, r²SCAN relaxation (40 atoms, 3×3×3 k-mesh, 6 steps): 27 s on 16 vCPUs (AMD EPYC).", "Our DFT code, r²SCAN single point with band energies, 4 runs (40 atoms, 3×3×3 k-mesh): from 13 s (bands at 6 k-points) to 28 s (bands at 22 k-points) on 16 vCPUs (AMD EPYC), summing to 78 s."]}}